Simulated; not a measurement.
{"formula": "Hf4BCS2", "space_group": "P2/m", "property": "Bader charges", "method": {"name": "r²SCAN, with Bader's analysis of the density", "program": "our DFT code", "known_error": "In our tests on over 100 crystals, our DFT code's and VASP's mean charges of an element differed by 0.01 e in the median, and by about 0.3 e at most, in perchlorates, where our DFT code's match a calculation with all the electrons."}, "notes": ["A Bader charge is not an oxidation state: in a salt it's usually smaller, and in an alloy it also counts how the atoms share the space.", "Our own script averages the atoms' charges, and gives any maximum of the density on a bond between two like atoms of a non-metal or metalloid to those atoms.", "Electrons between the atoms, as in an electride, count as an atom's unless the density has a maximum there.", "The values leave out spin–orbit coupling."], "values": {"mean_charges_e": {"Hf": 1.83, "B": -2.23, "C": -2.26, "S": -1.42}, "mean_basin_volumes_Å3": {"Hf": 12.6, "B": 15.7, "C": 14.8, "S": 21.2}}, "structure": {"cell": {"a": 5.959, "b": 3.442, "c": 6.345, "beta": 108.3}, "sites": [["Hf", "2m", 0.2689, 0, 0.8013], ["Hf", "2n", 0.2365, 0.5, 0.2025], ["B", "1a", 0, 0, 0], ["C", "1e", 0.5, 0.5, 0], ["S", "1f", 0, 0.5, 0.5], ["S", "1g", 0.5, 0, 0.5]], "relaxed_in": "r²SCAN", "starting_structure": "a calculated one from the Alexandria database"}, "ground_state": {"method": "r²SCAN", "program": "our DFT code", "energy_above_hull_meV_per_atom": 58, "magnetic_order": "none"}, "run_times": {"this_property": ["Our DFT code, r²SCAN single point with Bader charges (8 atoms, 686 k-points): 15 s on 16 vCPUs (AMD EPYC)."]}}